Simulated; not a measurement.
{"formula": "C5H5N9", "space_group": "P-1", "property": "band gap", "method": {"name": "HSE06, without phonons or spin–orbit coupling, but for the values that name the coupling", "program": "dft", "known_error": ""}, "notes": ["HSE06's band edges were sought on its k-mesh, at points where the ground state's bands lie at or near their edges, and where its own levels pointed to a narrower gap. So a place that symmetry doesn't fix is usually taken from those bands, and is only rough.", "Coordinates of k are in the reciprocal axes of the conventional cell."], "caution": "The crystal's structure or ground state is in some doubt; see the notes after the results.", "structure": {"cell": {"a": 6.595, "b": 7.497, "c": 9.767, "alpha": 74.92, "beta": 117.09, "gamma": 119.49}, "sites": [["C", "2i", 0.0177, 0.0935, 0.1768], ["C", "2i", 0.0748, 0.7584, 0.8547], ["C", "2i", 0.2781, 0.1597, 0.262], ["C", "2i", 0.392, 0.0147, 0.2992], ["C", "2i", 0.4205, 0.3633, 0.3098], ["H", "2i", 0.0801, 0.2012, 0.8565], ["H", "2i", 0.3306, 0.1314, 0.9361], ["H", "2i", 0.3097, 0.8807, 0.3679], ["H", "2i", 0.3548, 0.9566, 0.1944], ["H", "2i", 0.4044, 0.9128, 0.6374], ["N", "2i", 0.0395, 0.4558, 0.8435], ["N", "2i", 0.0704, 0.2334, 0.519], ["N", "2i", 0.0895, 0.431, 0.2005], ["N", "2i", 0.1429, 0.0943, 0.8753], ["N", "2i", 0.2006, 0.3927, 0.5633], ["N", "2i", 0.2732, 0.5755, 0.9233], ["N", "2i", 0.3033, 0.7617, 0.9333], ["N", "2i", 0.3189, 0.5716, 0.6034], ["N", "2i", 0.3364, 0.5029, 0.2835]], "relaxed_in": "r²SCAN+rVV10", "starting_structure": "a measured one from the Crystallography Open Database"}, "values": {"band_gap_eV": 3.75, "gap_type": "indirect", "valence_top_at": "near k = (−0.02, 0.22, 0.14)", "conduction_bottom_at": "Γ", "least_direct_gap_eV": 3.78, "least_direct_gap_at": "near k = (−0.09, 0.13, 0.3)", "band_gap_with_spin_orbit_eV": 3.75}, "ground_state": {"method": "r²SCAN+rVV10", "program": "dft", "energy_above_hull_meV_per_atom": 358, "band_gap_eV": 3.01, "magnetic_order": "none"}, "notes_on_the_results": {"notes": ["At their nearest, the two edges' k-points lie 0.22 Å⁻¹ apart.", "Spin–orbit coupling doesn't change the gap in r²SCAN on this structure, and so is taken not to change HSE06's.", "The remaining notes are on the crystal's structure and ground state.", "The crystal's relaxation moved far from the starting structure.", "Its volume ends 7% smaller and its cell's a ends 15% longer than in the measured structure from which it began. The calculation leaves out thermal and zero-point expansion."]}, "run_times": {"this_property": ["HSE06 single point with band energies (38 atoms, 18 k-points, bands at 8 k-points): 15 s on 16 vCPUs (AMD EPYC).", "r²SCAN single point, 2 runs (38 atoms): 11 s (36 k-points) and 16 s (120 k-points) on 16 vCPUs (Intel Xeon).", "r²SCAN single point with band energies, 3 runs (38 atoms, 36 k-points): from 4 s (bands at 15 k-points) to 17 s (bands at 117 k-points) on 16 vCPUs, summing to 34 s.", "r²SCAN+SOC single point with band energies (38 atoms, 36 k-points, with a search for the band edges over many further k-points): 29 s on 16 vCPUs (Intel Xeon).", "Together these used 28 vCPU-minutes.", "Of these, the runs added for a study of the band edges with spin–orbit coupling (methods run: r²SCAN, r²SCAN+SOC) used 24 vCPU-minutes.", "A calculation may also rest on runs that weren't added for it."]}}